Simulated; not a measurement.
{"formula": "PdV2Se4S2", "space_group": "C2/m", "property": "one free layer's structure and bands, and the energy to peel it off the crystal", "method": {"name": "r²SCAN+rVV10", "program": "dft", "known_error": "In our tests its exfoliation energies lay within the wide scatter of measurements for three crystals and 35% under the one measurement for a fourth, and of gapless layers only graphene has been compared, whose work function it put 0.3 eV too low."}, "notes": ["The layer's values leave out spin–orbit coupling.", "The shortest contact between the crystal's layers is S–S.", "The layer was relaxed with about 14 Å of vacuum between its images, keeping its symmetry, and wasn't tested for distortions or unstable vibrations. Its cell is converged to about 0.3% by its stress, with any steps made between relaxations in fixed cells.", "The space group and the ground state are the bulk crystal's, as are the sizes of the errors in the later notes, though their warnings about the method hold for the layer too."], "caution": "Some of these results are doubtful; see the notes after them.", "values": {"exfoliation_energy_meV_per_Å2": 25.7, "exfoliation_energy_meV_per_atom": 83, "layer_band_gap_eV": 0.0, "layer_states_at_fermi_level_per_eV_per_atom": 0.25, "layer_band_overlap_eV": 0.42, "layer_work_function_eV": 5.47, "layer_magnetic_order": "none", "layer_thickness_between_outermost_nuclei_Å": 3.39, "layer_strain_when_freed_percent": {"least": -0.4, "greatest": 0.1}, "layer_spacing_in_the_crystal_Å": 5.95, "shortest_contact_between_layers_Å": 3.54}, "structure": {"free_layer": {"layer_group_in_its_standard_setting": "c2/m11", "cell": {"a": 3.168, "b": 9.323, "gamma": 99.78}, "columns": ["element", "x", "y", "height_Å"], "atoms": [["Pd", 0.0, 0.0, 0.0], ["V", 0.3521, 0.7042, -0.362], ["V", 0.6479, 0.2958, 0.362], ["Se", 0.108, 0.216, -1.432], ["Se", 0.758, 0.516, -1.298], ["Se", 0.242, 0.484, 1.298], ["Se", 0.892, 0.784, 1.432], ["S", 0.9134, 0.8268, -1.694], ["S", 0.0866, 0.1732, 1.694]], "relaxed_in": "r²SCAN+rVV10"}, "bulk_crystal": {"cell": {"a": 12.196, "b": 3.164, "c": 9.87, "beta": 114.27}, "sites": [["Pd", "2a", 0, 0, 0], ["V", "4i", 0.3267, 0, 0.7132], ["Se", "4i", 0.0047, 0, 0.2504], ["Se", "4i", 0.3344, 0, 0.4519], ["S", "4i", 0.2077, 0, 0.1316]], "relaxed_in": "r²SCAN+rVV10", "starting_structure": "a calculated one from the Open Quantum Materials Database"}}, "ground_state": {"method": "r²SCAN+rVV10", "program": "dft", "energy_above_hull_meV_per_atom": 87, "magnetic_order": "none"}, "notes_on_the_results": {"notes": ["The layer's bands overlap only slightly, and the method makes gaps too narrow, so the real layer may have one."]}, "run_times": {"this_property": ["r²SCAN+rVV10 single point, 14 runs (9 atoms): from 13 s (108 k-points, cell with vacuum) to 40 s (1,188 k-points) on 16 vCPUs (AMD EPYC), summing to 6.5 min.", "r²SCAN+rVV10 relaxation in a fixed cell, 4 runs (9 atoms, 108 k-points, cell with vacuum): from 16 s (4 steps) to 32 s (6 steps) on 16 vCPUs, summing to 94 s.", "r²SCAN+rVV10 single point with band energies, 3 runs (9 atoms, 108 k-points, cell with vacuum): from 17 s (bands at 16 k-points) to 23 s (bands at 164 k-points) on 16 vCPUs (AMD EPYC), summing to 61 s.", "Together these used 2.4 vCPU-hours."]}}